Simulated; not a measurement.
{"material": "amorphous AlGaO₃ on monolayer WS₂", "family": "amorphous insulators on monolayer channels", "design": {"channel": "WS2", "host": "Al", "guest": "Ga", "share": 0.5, "nitrogen": 0}, "what": "one periodic stack of amorphous AlGaO₃ and monolayer WS₂, with two interfaces", "formula": "Al27Ga27W12H8O85S24", "method": "A stack is periodic, with one perfect trigonal prismatic sheet of 12 formula units between the two faces of a film of the insulator. The film was melted and quenched alone by the learned potential PET-MAD, with every mass set to 25 u, and four hydrogens on each face, which extra anions balance (two H₂O in an oxide). Restraints kept it within 21 Å, the anions apart, and each hydrogen on an anion near its face. That potential, with D3's dispersion, laid the sheet on the film and set the stack's height. Then r²SCAN+rVV10 relaxed its atoms for up to about eight steps at Γ, and r²SCAN at one other k-point lined up the sheet and the film's middle by the potentials at their atoms. The insulator's edges are medians over 6 cells of the glass alone, which PET-MAD quenched and r²SCAN relaxed. They are from PBE0 with 1/ε∞ of exact exchange, in one snapshot of PET-MAD's zero-point and 300 K vibrations. The sheet is cut from the 2H crystal, as r²SCAN+rVV10 relaxes that. Its edges are the free sheet's in HSE06, each moved as spin–orbit coupling moves r²SCAN's. The code is our DFT code, but for the crystal, the spin–orbit shifts and the glass's ε∞, which are VASP's.", "check_against_measurements": {"summary": "This method failed its check, against 20 barriers for holes by photoemission on MoS₂ and WS₂ of one or more layers. A change of insulator was 1.31 eV off (root mean square), where 0.5 was allowed and predicting no change gives 1.28. The values were 1.0 eV off, and the worst, one each of TiO₂ and ZnO, 2.5 eV. Three changes of channel on silica were 0.95 eV off, against 0.57. Six conduction edges by internal photoemission were from 0.4 eV too low to 1.4 eV too high. These figures are from before hydrogen was tethered to the anions in the melt. The channel's gap, which the barrier for electrons subtracts, is unchecked, as are the density, the permittivity and the bonds.", "properties": {}}, "caveats": ["The barriers rest on the dipoles of the film's faces, which the potential and the assumed amount of hydrogen set, and the standard errors leave that out. The potential feels no long-range field, and nothing keeps a film unpolarised. So a stack's barriers are for the film's middle, between faces whose own can differ by 2 eV. An insulator that is grown on a sheet may meet it quite differently, and its screening of the sheet's gap isn't included.", "A stack has a gap if r²SCAN gives it over 0.3 eV at its one k-point. The others are averaged in, and the mean is unsound if they are the majority.", "By our own rule, a cell is partly crystallised if its cations' strongest Bragg peak is over half a perfect crystal's. Glassy ones have 0.15 to 0.4 of it, and some lie between.", "The hybrid's gaps of these glasses can miss those of real films by about 2 eV either way. Silica's is 9.9 eV against a measured 8.9 (Afanas'ev and Stesmans, 2000).", "The quick quench leaves defects in some films, such as molecules of water, or silicon with under four anions."], "against_photoemission": "This very pair wasn't compared. In the check's Al₂O₃ on monolayer WS₂, the barrier for holes is 0.32 eV above one group's measured value. This design may miss by another amount.", "this_stack": {"electron_barrier_ev": 0.94, "hole_barrier_ev": 2.797, "r2scan_gap_at_one_k_point_ev": 2.46}, "mean_of_all_stacks": {"electron_barrier_ev": 0.627, "hole_barrier_ev": 3.11, "percent_with_a_gap": 100.0}, "partly_crystallised": false, "strongest_bragg_peak_of_the_cations": 0.206, "closest_pair_across_without_hydrogen": {"atoms": "S–O", "angstrom": 3.03}, "hydrogens_on_no_anion": 0, "oxygens_with_two_or_more_hydrogens": 0, "quench_ps": 15.0, "structure_from_learned_potential": {"lattice_angstrom": [[10.97, 0.0, 0.0], [-5.485, 9.5, 0.0], [0.0, 0.0, 25.92]], "sites_fractional": [["W", 0.1758, 0.6755, 0.056], ["S", 0.8423, 0.3424, 0.996], ["S", 0.8427, 0.3427, 0.1166], ["W", 0.3435, 0.0091, 0.0571], ["S", 0.0089, 0.6764, 0.9963], ["S", 0.0092, 0.6746, 0.1167], ["W", 0.1747, 0.1748, 0.0569], ["S", 0.8431, 0.8422, 0.9965], ["S", 0.8414, 0.8419, 0.1175], ["W", 0.3425, 0.5096, 0.0559], ["S", 0.0091, 0.1748, 0.9963], ["S", 0.009, 0.1764, 0.117], ["W", 0.5098, 0.8423, 0.0558], ["S", 0.1753, 0.5086, 0.9957], ["S", 0.1751, 0.5086, 0.1157], ["W", 0.5098, 0.3422, 0.0564], ["S", 0.1759, 0.0085, 0.9979], ["S", 0.1765, 0.0089, 0.1176], ["W", 0.6758, 0.676, 0.0565], ["S", 0.3422, 0.3416, 0.9964], ["S", 0.3418, 0.3422, 0.1157], ["W", 0.8429, 0.0087, 0.0568], ["S", 0.5097, 0.6754, 0.9956], ["S", 0.5084, 0.6762, 0.116], ["W", 0.6761, 0.1761, 0.0565], ["S", 0.3421, 0.8429, 0.9959], ["S", 0.3439, 0.8414, 0.1159], ["W", 0.8421, 0.5086, 0.0564], ["S", 0.5087, 0.1752, 0.9963], ["S", 0.5102, 0.1768, 0.117], ["W", 0.0085, 0.8419, 0.0574], ["S", 0.6759, 0.5097, 0.9961], ["S", 0.6758, 0.5095, 0.1167], ["W", 0.0083, 0.3416, 0.0562], ["S", 0.6772, 0.0096, 0.9962], ["S", 0.6753, 0.0087, 0.1168], ["Ga", 0.269, 0.8543, 0.5102], ["Ga", 0.9338, 0.7132, 0.7243], ["Ga", 0.916, 0.2052, 0.7534], ["O", 0.2262, 0.9261, 0.3202], ["O", 0.6281, 0.1265, 0.2851], ["Ga", 0.1435, 0.3095, 0.5804], ["Ga", 0.0417, 0.6915, 0.4166], ["O", 0.5864, 0.1939, 0.7304], ["O", 0.2895, 0.0432, 0.5212], ["Al", 0.8735, 0.0519, 0.3856], ["Al", 0.0759, 0.9446, 0.3387], ["O", 0.6406, 0.7781, 0.4878], ["O", 0.1766, 0.4718, 0.4304], ["O", 0.3834, 0.7907, 0.2955], ["Ga", 0.2699, 0.1049, 0.5836], ["Ga", 0.5529, 0.603, 0.517], ["O", 0.1076, 0.2829, 0.74], ["O", 0.1144, 0.811, 0.6941], ["O", 0.3815, 0.1309, 0.235], ["O", 0.1749, 0.41, 0.3221], ["O", 0.0967, 0.9592, 0.612], ["O", 0.1554, 0.5119, 0.807], ["O", 0.238, 0.539, 0.2291], ["O", 0.6861, 0.9707, 0.396], ["Ga", 0.2407, 0.9174, 0.7438], ["Al", 0.8791, 0.5032, 0.6149], ["Ga", 0.8641, 0.251, 0.526], ["O", 0.8821, 0.6521, 0.4589], ["Ga", 0.5945, 0.0347, 0.7095], ["O", 0.9302, 0.556, 0.7493], ["Al", 0.9463, 0.9786, 0.6088], ["O", 0.8652, 0.3229, 0.7855], ["O", 0.778, 0.3832, 0.6658], ["O", 0.7662, 0.0646, 0.5186], ["Al", 0.9398, 0.9228, 0.8008], ["O", 0.2109, 0.6454, 0.5215], ["Ga", 0.3119, 0.2597, 0.3475], ["O", 0.4329, 0.6989, 0.8418], ["Ga", 0.4478, 0.7215, 0.6875], ["Al", 0.2313, 0.4568, 0.7588], ["O", 0.481, 0.5082, 0.2127], ["O", 0.2127, 0.2304, 0.4702], ["O", 0.6893, 0.2378, 0.3903], ["Al", 0.1068, 0.3063, 0.4579], ["O", 0.2676, 0.8269, 0.8018], ["O", 0.1998, 0.7991, 0.2185], ["O", 0.1153, 0.1094, 0.818], ["Al", 0.0896, 0.789, 0.627], ["Ga", 0.8128, 0.9331, 0.5041], ["O", 0.9008, 0.9493, 0.4406], ["O", 0.8595, 0.3338, 0.5862], ["O", 0.475, 0.0071, 0.3791], ["O", 0.4201, 0.2073, 0.4416], ["O", 0.4944, 0.5846, 0.6818], ["Ga", 0.5577, 0.8487, 0.4405], ["O", 0.9192, 0.287, 0.2329], ["O", 0.3943, 0.7616, 0.6268], ["O", 0.3132, 0.6326, 0.737], ["Al", 0.7963, 0.1478, 0.2675], ["Al", 0.4014, 0.3621, 0.4596], ["Al", 0.8557, 0.3293, 0.4183], ["O", 0.7929, 0.9902, 0.2428], ["O", 0.9414, 0.2203, 0.424], ["O", 0.1739, 0.0973, 0.3796], ["Al", 0.6541, 0.0824, 0.3532], ["O", 0.599, 0.0455, 0.6338], ["O", 0.0619, 0.8603, 0.7857], ["Ga", 0.7497, 0.3851, 0.7373], ["O", 0.1658, 0.9405, 0.8812], ["O", 0.3965, 0.0989, 0.6278], ["O", 0.0573, 0.9584, 0.2657], ["O", 0.057, 0.3215, 0.5211], ["O", 0.1637, 0.8681, 0.4544], ["Ga", 0.4404, 0.187, 0.6905], ["O", 0.5778, 0.5939, 0.5875], ["O", 0.8233, 0.7798, 0.7508], ["Al", 0.1138, 0.7978, 0.8404], ["O", 0.835, 0.1441, 0.3327], ["O", 0.3927, 0.4086, 0.3935], ["O", 0.4496, 0.3522, 0.6717], ["Ga", 0.3408, 0.4741, 0.2652], ["O", 0.4127, 0.8306, 0.4794], ["Al", 0.9876, 0.5033, 0.8053], ["Al", 0.4089, 0.9381, 0.6294], ["O", 0.6728, 0.6575, 0.3885], ["O", 0.7751, 0.7264, 0.2517], ["Ga", 0.6342, 0.5536, 0.2611], ["O", 0.0157, 0.6223, 0.8535], ["O", 0.8128, 0.3565, 0.4825], ["O", 0.3745, 0.5104, 0.4928], ["O", 0.3533, 0.3945, 0.7673], ["Al", 0.4189, 0.4603, 0.6237], ["O", 0.5948, 0.8677, 0.7241], ["Ga", 0.7639, 0.2158, 0.6385], ["O", 0.86, 0.8659, 0.86], ["Al", 0.2172, 0.2105, 0.7653], ["Ga", 0.2274, 0.9677, 0.2507], ["O", 0.9616, 0.4948, 0.3927], ["O", 0.2776, 0.2791, 0.2772], ["O", 0.4351, 0.6807, 0.408], ["O", 0.9086, 0.9534, 0.338], ["O", 0.0662, 0.6097, 0.6159], ["O", 0.887, 0.6755, 0.646], ["O", 0.4651, 0.2321, 0.3354], ["O", 0.8585, 0.8506, 0.5573], ["O", 0.3929, 0.9346, 0.7016], ["O", 0.7998, 0.1414, 0.697], ["Al", 0.5084, 0.1801, 0.393], ["O", 0.797, 0.5548, 0.5655], ["Al", 0.2325, 0.6394, 0.5903], ["Al", 0.508, 0.4675, 0.7264], ["O", 0.0861, 0.5824, 0.2963], ["O", 0.644, 0.3964, 0.2561], ["Ga", 0.7654, 0.4966, 0.4974], ["O", 0.3047, 0.2905, 0.5843], ["O", 0.2612, 0.4885, 0.609], ["O", 0.2136, 0.7072, 0.3941], ["O", 0.6475, 0.4676, 0.7532], ["O", 0.8804, 0.0255, 0.7651], ["Ga", 0.1342, 0.5239, 0.3649], ["O", 0.2851, 0.1107, 0.7363], ["Al", 0.8723, 0.8939, 0.2725], ["Ga", 0.8396, 0.765, 0.4136], ["O", 0.9833, 0.7819, 0.3713], ["O", 0.253, 0.8459, 0.5874], ["Ga", 0.2254, 0.0656, 0.4537], ["Al", 0.5362, 0.2239, 0.2734], ["Al", 0.239, 0.6877, 0.2588], ["Ga", 0.3271, 0.8525, 0.35], ["O", 0.9961, 0.1533, 0.608], ["Ga", 0.7719, 0.8903, 0.7143], ["Al", 0.7686, 0.6951, 0.601], ["O", 0.4967, 0.5652, 0.3063], ["Al", 0.5017, 0.5878, 0.3734], ["Al", 0.307, 0.6922, 0.8022], ["O", 0.8016, 0.862, 0.6474], ["Ga", 0.0632, 0.4171, 0.2669], ["O", 0.5811, 0.4616, 0.4878], ["Al", 0.3055, 0.6244, 0.465], ["H", 0.464, 0.4309, 0.1904], ["H", 0.3179, 0.2317, 0.2555], ["H", 0.1178, 0.7539, 0.1961], ["H", 0.7404, 0.9453, 0.2119], ["H", 0.9196, 0.8953, 0.8898], ["H", 0.1917, 0.9464, 0.9168], ["H", 0.1571, 0.0764, 0.8444], ["H", 0.5317, 0.7654, 0.8418]]}, "structure_after_r2scan": {"lattice_angstrom": [[10.97, 0.0, 0.0], [-5.485, 9.5, 0.0], [0.0, 0.0, 25.92]], "sites_fractional": [["W", 0.1723, 0.6865, 0.0529], ["S", 0.8384, 0.3534, 0.9924], ["S", 0.8387, 0.3532, 0.1138], ["W", 0.34, 0.0202, 0.0539], ["S", 0.0049, 0.6871, 0.993], ["S", 0.0054, 0.6852, 0.114], ["W", 0.1711, 0.1864, 0.0538], ["S", 0.8394, 0.8532, 0.9933], ["S", 0.8377, 0.8528, 0.1145], ["W", 0.3386, 0.5203, 0.053], ["S", 0.0053, 0.186, 0.9928], ["S", 0.0049, 0.1872, 0.1143], ["W", 0.5061, 0.8528, 0.0526], ["S", 0.1719, 0.5199, 0.9922], ["S", 0.1713, 0.5196, 0.1132], ["W", 0.5054, 0.3529, 0.0534], ["S", 0.1718, 0.0198, 0.9947], ["S", 0.1727, 0.0199, 0.1148], ["W", 0.6716, 0.6862, 0.0535], ["S", 0.3381, 0.3524, 0.9929], ["S", 0.3374, 0.3527, 0.1133], ["W", 0.8392, 0.02, 0.0536], ["S", 0.5057, 0.6859, 0.9923], ["S", 0.5049, 0.6869, 0.1137], ["W", 0.6723, 0.187, 0.0532], ["S", 0.339, 0.8538, 0.9924], ["S", 0.341, 0.8527, 0.1131], ["W", 0.8382, 0.5193, 0.0533], ["S", 0.5052, 0.1864, 0.9928], ["S", 0.5067, 0.1872, 0.1142], ["W", 0.0049, 0.8526, 0.0543], ["S", 0.6717, 0.5196, 0.9928], ["S", 0.6721, 0.5197, 0.114], ["W", 0.0049, 0.3531, 0.053], ["S", 0.6733, 0.0205, 0.9926], ["S", 0.6717, 0.0195, 0.1138], ["Ga", 0.2718, 0.8526, 0.5112], ["Ga", 0.936, 0.7079, 0.725], ["Ga", 0.9164, 0.1998, 0.7541], ["O", 0.229, 0.9283, 0.3208], ["O", 0.6305, 0.1286, 0.2861], ["Ga", 0.1474, 0.3067, 0.5803], ["Ga", 0.0441, 0.6909, 0.4173], ["O", 0.5881, 0.1893, 0.7309], ["O", 0.2931, 0.0414, 0.5222], ["Al", 0.8755, 0.0507, 0.3862], ["Al", 0.077, 0.9433, 0.3395], ["O", 0.6422, 0.7756, 0.4885], ["O", 0.1791, 0.4711, 0.4309], ["O", 0.3863, 0.7937, 0.2951], ["Ga", 0.272, 0.1014, 0.5847], ["Ga", 0.5561, 0.601, 0.5179], ["O", 0.1084, 0.277, 0.7409], ["O", 0.1167, 0.8055, 0.6945], ["O", 0.384, 0.1338, 0.236], ["O", 0.1718, 0.4117, 0.3213], ["O", 0.0981, 0.9546, 0.6126], ["O", 0.1553, 0.5047, 0.8081], ["O", 0.237, 0.5407, 0.2293], ["O", 0.6881, 0.9687, 0.3964], ["Ga", 0.2424, 0.9116, 0.7444], ["Al", 0.8801, 0.4995, 0.6155], ["Ga", 0.8666, 0.2489, 0.5264], ["O", 0.8838, 0.6502, 0.4594], ["Ga", 0.5963, 0.0301, 0.7102], ["O", 0.9322, 0.5503, 0.7499], ["Al", 0.948, 0.9747, 0.6089], ["O", 0.8649, 0.3165, 0.7868], ["O", 0.7791, 0.3794, 0.6664], ["O", 0.7688, 0.0622, 0.5195], ["Al", 0.9402, 0.9168, 0.8006], ["O", 0.2141, 0.6429, 0.5222], ["Ga", 0.3151, 0.2568, 0.3494], ["O", 0.4319, 0.6903, 0.8428], ["Ga", 0.4478, 0.7167, 0.6888], ["Al", 0.232, 0.4504, 0.76], ["O", 0.4733, 0.5015, 0.2136], ["O", 0.2147, 0.2283, 0.4717], ["O", 0.6926, 0.2363, 0.3912], ["Al", 0.11, 0.3056, 0.4584], ["O", 0.2666, 0.8194, 0.8024], ["O", 0.2017, 0.8033, 0.2181], ["O", 0.1142, 0.1024, 0.8183], ["Al", 0.0906, 0.7844, 0.6275], ["Ga", 0.8144, 0.9302, 0.5046], ["O", 0.9019, 0.947, 0.441], ["O", 0.8593, 0.3299, 0.5866], ["O", 0.4776, 0.0059, 0.3801], ["O", 0.4225, 0.2054, 0.4426], ["O", 0.4965, 0.581, 0.683], ["Ga", 0.5598, 0.8484, 0.4413], ["O", 0.9176, 0.291, 0.2333], ["O", 0.3945, 0.7568, 0.6281], ["O", 0.3138, 0.6262, 0.7384], ["Al", 0.7985, 0.1498, 0.268], ["Al", 0.4038, 0.36, 0.461], ["Al", 0.8594, 0.3286, 0.4186], ["O", 0.7953, 0.9925, 0.2436], ["O", 0.9444, 0.219, 0.4247], ["O", 0.1758, 0.0944, 0.3813], ["Al", 0.6564, 0.0813, 0.3537], ["O", 0.6, 0.0408, 0.6345], ["O", 0.0612, 0.8534, 0.7855], ["Ga", 0.751, 0.38, 0.7381], ["O", 0.1712, 0.9394, 0.8794], ["O", 0.3972, 0.094, 0.6292], ["O", 0.0578, 0.9573, 0.2664], ["O", 0.0597, 0.3202, 0.5216], ["O", 0.1649, 0.8655, 0.4559], ["Ga", 0.4421, 0.1832, 0.6916], ["O", 0.58, 0.5902, 0.5885], ["O", 0.8238, 0.7739, 0.7507], ["Al", 0.1132, 0.7925, 0.8407], ["O", 0.8374, 0.1437, 0.3332], ["O", 0.3939, 0.4066, 0.3949], ["O", 0.4494, 0.3474, 0.673], ["Ga", 0.3353, 0.4721, 0.2669], ["O", 0.416, 0.8306, 0.4807], ["Al", 0.9878, 0.497, 0.8064], ["Al", 0.4101, 0.9336, 0.6305], ["O", 0.674, 0.6521, 0.3887], ["O", 0.7696, 0.7286, 0.2519], ["Ga", 0.6298, 0.5552, 0.2616], ["O", 0.015, 0.6169, 0.854], ["O", 0.817, 0.3553, 0.4828], ["O", 0.3771, 0.5076, 0.4939], ["O", 0.354, 0.3885, 0.7685], ["Al", 0.4213, 0.457, 0.6248], ["O", 0.5966, 0.8632, 0.7245], ["Ga", 0.7638, 0.212, 0.6389], ["O", 0.8551, 0.8532, 0.8582], ["Al", 0.218, 0.2043, 0.7662], ["Ga", 0.2296, 0.9706, 0.2514], ["O", 0.9645, 0.4941, 0.3929], ["O", 0.2771, 0.2778, 0.28], ["O", 0.4374, 0.6792, 0.4095], ["O", 0.9099, 0.9514, 0.3389], ["O", 0.0673, 0.6051, 0.6161], ["O", 0.8879, 0.6702, 0.6469], ["O", 0.4683, 0.2311, 0.3368], ["O", 0.8607, 0.8468, 0.5575], ["O", 0.3948, 0.929, 0.7027], ["O", 0.8016, 0.1385, 0.6974], ["Al", 0.5122, 0.1792, 0.3943], ["O", 0.7995, 0.552, 0.5659], ["Al", 0.2342, 0.6355, 0.5909], ["Al", 0.509, 0.4634, 0.7275], ["O", 0.0887, 0.59, 0.2964], ["O", 0.6426, 0.3996, 0.2573], ["Ga", 0.7685, 0.4943, 0.4979], ["O", 0.3082, 0.2874, 0.5852], ["O", 0.2636, 0.4852, 0.6097], ["O", 0.2168, 0.7083, 0.3943], ["O", 0.6489, 0.4628, 0.7538], ["O", 0.8816, 0.02, 0.7649], ["Ga", 0.1374, 0.526, 0.3654], ["O", 0.286, 0.1049, 0.7372], ["Al", 0.8736, 0.895, 0.2731], ["Ga", 0.8403, 0.7626, 0.4139], ["O", 0.9857, 0.7809, 0.3721], ["O", 0.2547, 0.8419, 0.5883], ["Ga", 0.2279, 0.0632, 0.4548], ["Al", 0.539, 0.2263, 0.2743], ["Al", 0.2415, 0.6917, 0.2583], ["Ga", 0.3294, 0.8536, 0.3501], ["O", 0.0001, 0.1501, 0.6079], ["Ga", 0.7724, 0.8839, 0.7144], ["Al", 0.7708, 0.6917, 0.6017], ["O", 0.4931, 0.5656, 0.3074], ["Al", 0.5026, 0.5858, 0.3746], ["Al", 0.3068, 0.6856, 0.8035], ["O", 0.8034, 0.8579, 0.6476], ["Ga", 0.0608, 0.424, 0.2666], ["O", 0.5835, 0.4589, 0.4888], ["Al", 0.3085, 0.6219, 0.4661], ["H", 0.4567, 0.4181, 0.1952], ["H", 0.3182, 0.2326, 0.2577], ["H", 0.116, 0.7574, 0.1977], ["H", 0.7325, 0.9382, 0.216], ["H", 0.8954, 0.8954, 0.8906], ["H", 0.1851, 0.9497, 0.9159], ["H", 0.1561, 0.068, 0.8445], ["H", 0.5312, 0.7528, 0.8452]]}, "definitions": "The barrier for holes is the channel's valence edge less the insulator's, and that for electrons is the insulator's conduction edge less the channel's. By our own rule, the glass's valence edge passes over one filled level for every 20 anions, which in oxides usually puts it 0.2 to 0.7 eV under the highest, and with nitrogen can put it further. Its conduction edge passes over up to as many empty levels that are spread over fewer than ten atoms.", "run_times": ["r²SCAN and HSE06 on the channel in our DFT code, 2 runs (3 to 12 atoms): 22 to 28 s each on 16 vCPUs (AMD EPYC, Intel Xeon).", "melt, quench and vibrations of the glass with PET-MAD, 6 runs (125 atoms): 2,563 to 3,198 s each on 4 vCPUs (AMD EPYC).", "r²SCAN relaxation of the glass in our DFT code, 6 runs (125 atoms): 83 to 258 s each on 16 vCPUs (AMD EPYC).", "levels of the glass in our DFT code, once with HSE06 and twice with dielectric-dependent PBE0, 6 runs (125 atoms): 264 to 330 s each on 16 vCPUs (AMD EPYC).", "melt and quench of the film with PET-MAD, 16 runs (147 atoms): 2,239 to 4,071 s each on 4 vCPUs (AMD EPYC).", "relaxation of the sheet on the film with PET-MAD and D3, 16 runs (183 atoms): 421 to 1,337 s each on 4 vCPUs (AMD EPYC).", "r²SCAN+rVV10 relaxation of the stack in our DFT code, 16 runs (183 atoms): 69 to 133 s each on 16 vCPUs (AMD EPYC, Intel Xeon)."]}